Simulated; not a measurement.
{"formula": "Ca2Pd5Al2Sn", "space_group": "P4/mbm", "property": "orbital make-up of the electronic states", "method": {"name": "r²SCAN, with Löwdin's projections of the states", "program": "our DFT code", "known_error": "In our tests on 61 crystals, our DFT code and VASP agreed within 0.05 eV on a centre and 1 point on a share nine times in ten, but another choice of orbitals often changes a share by 10 to 60% of itself, and typically moves a centre by 0.1 eV, or by 0.3 for an early metal's d and 0.7 for a metal's p."}, "notes": ["Our DFT code projects the states on free atoms' orbitals, made orthogonal by Löwdin's method, and our own script averages over energy, so counts and shares are approximate.", "A shell's centre is the mean energy of the middle 80% of its filled states, over all its element's atoms, and its marks are the means around their 10% and 90% points. Its count includes its share of the bonds, so a formally empty shell has one too.", "Energies are from the Fermi level, and states are counted down to −12 eV, or −17 for Al 3p, Sn 5s and Sn 5p. A shell may have gaps between its marks, so its centre is a mean and needn't be a level. Weight in a distant band can pull a mark far out, and the centre too.", "Densities of states are of both spins, and are converged to about 5%, except beside narrow peaks and in dips. Those at the Fermi level are averaged over about 0.1 eV, so beside a steep edge they take in its tail.", "The rest of the states lies in shells that aren't named, such as most elements' outer s, or in no orbital, as between the atoms. Most metals' empty p shells aren't projected on, so their neighbours' counts and shares take in part of that weight.", "The empty d shell of Ca is projected on for the shares, and not for the counts.", "The d shell of Ca is wide enough to take in part of the neighbours' states, so its weight at the Fermi level can be too high.", "These states are calculated without spin–orbit coupling, which would split Sn 5p."], "values": {"filled_shells": {"Pd 4d": {"electrons_per_atom": 9.5, "centre_eV": -3.5, "lower_mark_eV": -4.9, "upper_mark_eV": -2.3}, "Al 3p": {"electrons_per_atom": 2.3, "centre_eV": -3.37, "lower_mark_eV": -5.9, "upper_mark_eV": -0.6}, "Sn 5s": {"electrons_per_atom": 1.5, "centre_eV": -7.71, "lower_mark_eV": -9.4, "upper_mark_eV": -2.1}, "Sn 5p": {"electrons_per_atom": 2.9, "centre_eV": -3.18, "lower_mark_eV": -5.7, "upper_mark_eV": -0.7}}, "states_at_the_fermi_level_per_eV_per_atom": 0.43, "mean_states_per_eV_per_atom_in_ranges_from_the_fermi_level": {"−1.5 to 0 eV": 0.34, "−0.3 to 0 eV": 0.44, "0 to 0.3 eV": 0.38, "0 to 1.5 eV": 0.45}, "shares_at_the_fermi_level_percent": {"Pd 4d": 24, "Al 3p": 22, "Ca 3d": 13, "Sn 5p": 9, "Sn 5s": 3, "the rest": 30}, "states_at_the_fermi_level_per_eV_per_atom_of_its_element": {"Ca 3d": 0.27, "Pd 4d": 0.2, "Al 3p": 0.47, "Sn 5s": 0.11, "Sn 5p": 0.38}}, "structure": {"cell": {"a": 10.191, "c": 3.521}, "sites": [["Ca", "4g", 0.178, 0.678, 0], ["Pd", "2c", 0, 0.5, 0.5], ["Pd", "8j", 0.0617, 0.2115, 0.5], ["Al", "4g", 0.3801, 0.8801, 0], ["Sn", "2a", 0, 0, 0]], "relaxed_in": "r²SCAN", "starting_structure": "a calculated one from the Alexandria database"}, "ground_state": {"method": "r²SCAN", "program": "our DFT code", "energy_above_hull_meV_per_atom": 103, "magnetic_order": "none"}, "notes_on_the_results": {"notes": ["Within 1.5 eV of the Fermi level the density of states, per eV and atom and averaged over about 0.1 eV, is highest (0.60) at +1.35 eV. Within 1.5 eV of the Fermi level it is lowest (0.22) at −0.50 eV."]}, "run_times": {"this_property": ["Our DFT code, r²SCAN single point with density of states, 2 runs (20 atoms, 160 k-points, 931-point k-mesh for the density of states): 70 to 75 s each on 16 vCPUs (Intel Xeon).", "Of these, the runs added for the analysis of the shells (methods run: r²SCAN) used 20 vCPU-minutes.", "Of these, the runs added for the analysis of the Fermi level (methods run: r²SCAN) used 19 vCPU-minutes.", "A calculation may also rest on runs that weren't added for it."]}}